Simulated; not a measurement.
{"formula": "CaO2", "space_group": "I4/mmm", "property": "vacancy", "of": {"defect": "Ca vacancy", "charge": 0}, "method": {"name": "r²SCAN supercell, relaxed in a fixed cell", "program": "dft", "known_error": "In 25 pure metals the vacancy's energy was 0.3 eV from the measured one on average and up to 1.1 eV off, and five vacancies other than O's in compounds with a gap were 0.2 to 1.1 eV too low; no alloy or metallic compound was checked, and of magnetic compounds only two oxides, whose O vacancies were 0.3 and 0.9 eV too high."}, "notes": ["Only the neutral defect was calculated, though in a crystal with a gap a charged one may cost less.", "The remaining notes are on the crystal's structure and ground state.", "A real form can lie above another if it is made at high pressure or temperature. DFT can also misrank two forms, as r²SCAN puts rutile above anatase, and hcp Co above bcc.", "The gap in r²SCAN is typically 20 to 30% too narrow, by our tests."], "structure": {"cell": {"a": 3.268, "c": 6.735}, "sites": [["Ca", "2a", 0, 0, 0], ["O", "4e", 0, 0, 0.389]], "relaxed_in": "r²SCAN", "starting_structure": "a calculated one from the Materials Project"}, "values": {"formation_energy_with_its_atom_put_in_its_element_eV": null, "element_as": null, "change_of_net_moment_muB": null}, "ground_state": {"method": "r²SCAN", "program": "dft", "energy_above_hull_meV_per_atom": 80, "magnetic_order": "none"}, "notes_on_the_results": {"notes": ["Its energy isn't settled. One Ca lies 6.2 Å away, about as far as the supercell reaches, yet its bond to one O, which is 5.3 Å from the defect, goes from 2.47 to 2.77 Å. So the distortion may be that of the defect and its copies together, and a lone one's may differ. The crystal itself has a lower form, into which the defect lets it relax. With the atom put back, the supercell of 75 atoms relaxes to 7 meV per atom under the crystal, or 0.50 eV in all. There O has moved furthest, by 0.40 Å, and to within 0.1 Å the space group is P-1. In a supercell of 75 atoms that repeats every 10.1 Å, the calculation gave 7.15 eV for the vacancy, against fcc Ca (space group Fm-3m). That is after 0.83 eV was taken off, by an estimate, for electrons or holes that crowd the bands. The vacancy is set against the supercell relaxed without it, which lies 0.50 eV under the undistorted crystal. A lone vacancy's energy in this crystal may be very different, so nothing here counts as a value. A learned potential (PET-OMat) finds the crystal itself ready to distort, as DFT does, so DFT started from the undistorted crystal. There was no general search for other minima, and one may be lower. Three further starting structures for DFT had a new bond between two of the vacancy's anions. Those gave no clearly lower form.", "The remaining notes are on the crystal's structure and ground state.", "The crystal lies 80 meV per atom above another structure of this formula, one from OQMD in space group C2/c."]}, "run_times": {"this_property": ["The learned potential PET-OMat, relaxations of a supercell with a vacancy (74 atoms, 1 defect position): 91 s on 16 vCPUs (Intel Xeon).", "r²SCAN relaxation in a fixed cell, 8 runs (8 k-points): from 33 s (75 atoms, 6 steps) to 3.9 min (74 atoms, spin-polarised, 14 steps) on 16 vCPUs (Intel Xeon), summing to 17 min.", "r²SCAN single point, 13 runs: from 26 s (75 atoms, 3×3×3 k-mesh) to 2.7 min (74 atoms, 3×3×3 k-mesh, spin-polarised) on 16 vCPUs (Intel Xeon), summing to 14 min.", "r²SCAN single point, 2 runs (3 atoms): 5 s (200 k-points) and 15 s (675 k-points) on 4 vCPUs (Intel Xeon).", "Together these used 8.8 vCPU-hours.", "Its runs, timed or not, include those on the perfect crystal, but not any shared ones behind its element's energy."]}}